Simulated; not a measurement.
{"formula": "CaCu3V4O12", "space_group": "R-3", "property": "relaxed structure and formation energy", "method": {"name": "r²SCAN+U (U = 1 eV on V)", "program": "dft", "known_error": "On oxides and halides with a U in our tests, it missed measured formation enthalpies by 0.03 eV per atom and volumes by 1% on average. Its competing phases and elements may have used one too. Put on one zero, their energies agreed within 0.13 meV per atom in nine of ten, but about one magnetic run in fifty ended in another state."}, "notes": ["A learned potential took the relaxation's first steps, and DFT finished it. No distortion of lower symmetry was looked for, except any that an order of spins or orbitals brings, so the crystal may be unstable against one.", "The hull is built from a list of measured and predicted phases of these elements, in the same method. Most of those were relaxed by a learned potential and then loosely by DFT, which in a few left the potential's cell as it was.", "The energies of the metals with a U, and of O₂, F₂ and Cl₂, each have a shift that is fitted to measured formation enthalpies.", "A label such as V1 counts that element's sites, in the structure's order.", "The measured crystal that matches it was made under high pressure, and may be only metastable at normal pressure.", "The formation energy is relative to fcc Ca, fcc Cu, V's fitted energy and O₂'s fitted energy.", "r²SCAN binds monovalent Cu in oxides too weakly against divalent Cu and the metal, by about 0.1 eV for each Cu atom in our test against measurement. So it makes Cu₂O unstable against CuO and Cu, though the real one is stable.", "r²SCAN+U can choose the wrong magnetic order, or give one to a crystal that really has none.", "With a U, an order of the d orbitals can distort a crystal far more than it really does."], "caution": "Some of these results are doubtful; see the notes after them.", "values": {"formation_energy_eV_per_atom": -2.108, "energy_above_hull_meV_per_atom": 14, "band_gap_eV": 0.0, "states_at_fermi_level_per_eV_per_atom": 0.06, "unenhanced_sommerfeld_coefficient_mJ_per_K2_per_mol_of_atoms": 0.13, "density_g_per_cm3": 5.37, "volume_Å3_per_atom": 9.69, "magnetic_order": "ferrimagnetic", "kind_of_order_is_decided_in_this_method": true, "net_moment_μB_per_formula_unit": 1.0, "dimensions_of_bonding": 3, "is_polar": false, "nearest_neighbours_Å": {"V–O": 1.87, "Cu–O": 1.95, "Ca–O": 2.55}, "neighbours": {"Ca": "12 O (6 at 2.55 and 6 at 2.58 Å) [CaO₁₂ icosahedron]", "Cu": "8 O (4 at 1.95 to 1.97 and 4 at 2.73 to 2.75 Å) [CuO₄ square, angles 85 to 95°; 4 more O at 3.19 to 3.22 Å]", "V1": "6 O at 1.92 Å [VO₆ octahedron]", "V2": "6 O (2 at 1.87, 2 at 1.94 and 2 at 1.98 Å) [VO₆ octahedron]", "O1": "2 V at 1.92 and 1.94 Å, 2 Cu at 1.95 and 2.75 Å and 1 Ca at 2.55 Å", "O2": "2 V at 1.87 and 1.98 Å, 2 Cu at 1.97 and 2.73 Å and 1 Ca at 2.58 Å"}, "shortest_distances_of_other_pairs_Å": {"Ca–V": 3.15, "Cu–V": 3.15, "Ca–Cu": 3.65, "Cu–Cu": 3.65, "V–V": 3.65}, "lowest_mixture_of_other_formulas": [{"formula": "VO2", "space_group": "Pbca", "share_of_atoms": 0.45, "formation_energy_eV_per_atom": -2.459, "structure_is_from": "the Materials Project"}, {"formula": "Ca2V2O7", "space_group": "P-1", "share_of_atoms": 0.275, "formation_energy_eV_per_atom": -2.925, "structure_is_from": "the Materials Project"}, {"formula": "CuO", "space_group": "C2/c", "share_of_atoms": 0.25, "formation_energy_eV_per_atom": -0.845, "structure_is_from": "the Materials Project"}, {"formula": "Cu", "share_of_atoms": 0.025}], "energy_above_that_mixture_meV_per_atom": 14}, "measured": ["Measured at an unlisted temperature, in space group Im-3: a = 7.285 Å (Zhurnal Neorganicheskoi Khimii 48, 1941, 2003; COD 1537501). That crystal was made under high pressure. The relaxed volume is 0.3% larger. The relaxed crystal is less symmetric than the measured one: its cell's shape differs by strains of up to 0.2%, and its atoms are displaced by up to 0.06 Å.", "Measurements find no magnetic order (quoted by Tanaka et al., arXiv:0811.4344, 2008).", "Measured on CaV4Cu3O12 (Im-3): volume 9.66 Å³/atom (diffraction)."], "structure": {"cell": {"a": 10.324, "c": 6.3}, "sites": [["Ca", "3a", 0, 0, 0], ["Cu", "9e", 0.5, 0, 0], ["V", "3b", 0, 0, 0.5], ["V", "9d", 0.5, 0, 0.5], ["O", "18f", 0.0183, 0.1593, 0.6789], ["O", "18f", 0.0443, 0.2645, 0.074]], "relaxed_in": "r²SCAN+U (U = 1 eV on V)", "before_relaxation": {"source": "a measured one from the Crystallography Open Database", "space_group": "Im-3", "cell": {"a": 7.285}, "sites": [["Ca", "2a", 0, 0, 0], ["Cu", "6b", 0, 0.5, 0.5], ["V", "8c", 0.25, 0.25, 0.25], ["O", "24g", 0, 0.1833, 0.2984]]}}, "notes_on_the_results": {"notes": ["The states at the Fermi level are averaged over about 0.1 eV. Its bands overlap so little that this average may be what gives it most of them, so they and the Sommerfeld coefficient are only rough.", "The crystal's relaxation began in space group Im-3 with 20 atoms in the primitive cell, and didn't keep that symmetry.", "No other structure of this formula was found to lie lower.", "Occupations of the d shells' natural orbitals, out of 1 for each spin, with U = 1 eV on V: V2, majority 0.90, 0.35, 0.33, 0.28, 0.24 and minority 0.31, 0.28, 0.19, 0.18, 0.13; V1, majority 0.87, 0.35, 0.33, 0.27, 0.22 and minority 0.31, 0.30, 0.20, 0.19, 0.14.", "The electrons with a U may settle in several states, and this is the lowest that a search found in this cell. The orbitals with a U have less symmetry than the starting structure, and the atoms were free to follow.", "It has no gap, as the valence and conduction bands overlap, by at least 0.09 eV.", "The crystal comes out as a metal with its U, which suits insulators: a U favours moments, and an order of charges or orbitals that would open a gap can be missed."]}, "run_times": {"relaxation_and_ground_state": ["r²SCAN+U single point, 4 runs (20 atoms, 4×4×4 k-mesh, spin-polarised): 53 s to 2.4 min each on 4 vCPUs, summing to 5.2 min.", "r²SCAN+U single point, 2 runs (20 atoms, 180 k-points, spin-polarised, light settings): 53 to 69 s each on 16 vCPUs (AMD EPYC).", "r²SCAN+U search for the lowest filling of the orbitals, 3 runs (20 atoms, spin-polarised, light settings): from 29 s (18 k-points) to 7.6 min (3×3×3 k-mesh) on 4 vCPUs (AMD EPYC), summing to 12 min.", "r²SCAN+U single point, 3 runs (20 atoms, spin-polarised): from 16 s (3×3×3 k-mesh, light settings) to 48 s (4×4×4 k-mesh) on 4 vCPUs (AMD EPYC), summing to 80 s.", "r²SCAN+U single point, 27 runs: from 9 s (20 atoms, 180 k-points, light settings) to 1.9 min (20 atoms, 180 k-points, spin-polarised, light settings) on 16 vCPUs, summing to 17 min.", "r²SCAN+U relaxation, 6 runs (20 atoms, spin-polarised): from 66 s (6×6×6 k-mesh, 3 steps) to 3.0 min (8×8×8 k-mesh, 2 steps) on 16 vCPUs, summing to 11 min.", "r²SCAN+U single point with band energies, 4 runs (20 atoms, 8×8×8 k-mesh, spin-polarised): from 59 s (bands at 22 k-points) to 97 s (bands at 327 k-points) on 16 vCPUs (AMD EPYC), summing to 5.8 min.", "Together these used 11 vCPU-hours."]}}